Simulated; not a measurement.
{"formula": "Cu2HgSnS4", "space_group": "I-42m", "property": "point defect", "of": {"defect": "Sb on Sn's site"}, "method": {"name": "r²SCAN supercell at one k-point, searched from several starting structures in PBEsol, corrected for its size, and set against HSE06's band edges", "program": "VASP 6.6.1, with our DFT code for the band edges and the permittivity, and pydefect 0.10.1 for the correction", "known_error": "Twenty donors' levels were 0.15 eV from measured ones on average, but the seven deeper than 0.1 eV were 0.4 off and the worst 1.4; formation energies were 0.5 eV off for Schottky and Frenkel pairs, nearly all in halides, and a like calculation of neutral oxygen vacancies was 0.8 eV off; those tests had no host whose gap r²SCAN closes."}, "notes": ["Only the nearest neighbours are listed, so longer bonds may be left out.", "The remaining notes are on the crystal's structure and ground state.", "r²SCAN puts Cu's and Ag's filled d levels too high, so such a compound's gap is typically 0.6 to 1.1 eV too narrow, and can close."], "caution": "Some of these results are doubtful; see the notes after them.", "structure": {"cell": {"a": 5.587, "c": 10.934}, "sites": [["Cu", "4d", 0, 0.5, 0.25], ["Hg", "2a", 0, 0, 0], ["Sn", "2b", 0, 0, 0.5], ["S", "8i", 0.2399, 0.2399, 0.3588]], "relaxed_in": "r²SCAN", "starting_structure": "a calculated one from the Materials Project"}, "values": {"host_band_gap_eV": 0.69, "stable_charges": [1, 0], "transition_levels": [{"charges": "+1/0", "above_valence_band_eV": 0.68, "below_conduction_band_eV": 0.01}], "formation_energy_with_fermi_level_at_valence_band_top_eV": {"+1": 0.3, "0": 0.98, "-1": 1.91}, "formation_energy_with_fermi_level_in_mid_gap_eV": 0.65, "growth_for_these_energies": {"favours_the_defect": "most", "chemical_potentials_from_elements_at_0_K_eV": {"Sb": -0.09, "Sn": -0.51}, "in_equilibrium_with": ["the phases into which the crystal would decompose, in its place", "solid HgS from the Materials Project", "solid SnS₂ from the Materials Project", "solid Cu₃SnS₄ from Alexandria", "solid Hg₃Sb₂S₃ (structure by analogy)"]}, "unpaired_electrons": {"+1": 0, "0": 1}}, "ground_state": {"method": "r²SCAN", "program": "our DFT code", "energy_above_hull_meV_per_atom": 6, "magnetic_order": "none"}, "notes_on_the_results": {"notes": ["Charges from +1 to −1 were calculated, in a supercell of 48 atoms whose images lie 10.4 Å apart. There, at one mean-value k-point, away from Γ, VASP relaxed nine defect structures with PBEsol, and then, with r²SCAN, the best at each charge that the defect held. A relaxation stops, often at its first step in the second functional, once it is predicted to gain under 4 meV more in the first or 8 meV in the second, and that gain is counted. One that runs out of steps may have up to 50 meV left. The size correction (after Kumagai and Oba) uses a static permittivity of 18.3 to 18.4 by axis, from our DFT code's perturbation theory with r²SCAN. That functional gives this crystal next to no gap, so the permittivity is a rough one, from a coarse k-mesh that avoids the points of high symmetry.", "Aligned by the mean electrostatic potential, HSE06's valence-band top lies 0.58 eV below r²SCAN's, and its conduction-band bottom 0.11 eV above r²SCAN's, whose gap is 0.00 eV with the supercell's settings. Since its bands meet or nearly do, r²SCAN's edges needn't be the same states as HSE06's, so whatever rests on them is rough. Spin–orbit coupling is left out, and may narrow that gap by up to a few tenths of an eV. Unless it is said below, a deep level stays put while those edges move, so its depth changes by that edge's shift.", "No negative state was found to be stable in the gap (though the crossing (0/−1) lies only 0.24 eV inside the conduction band).", "At a charge of +1, it has 4 S at 2.45 Å, where Sn had 4 S at 2.44 Å. At a charge of 0, with one unpaired electron and 66% of the atoms' spin on four S and one Sb, it has 4 S at 2.56 Å, where Sn had 4 S at 2.44 Å.", "These energies put the crystal 6 meV per atom above its competing phases of other formulas, which is within the functional's error, so it is taken as level with them, which narrows the chemical potentials' range or fixes them.", "Not every starting structure settled in the search for a distortion that traps an electron at a charge of +1, so a lower state at a charge of 0 may have been missed."]}, "run_times": {"this_property": ["Our DFT code, r²SCAN single point (8 atoms, 75 k-points): 6 s on 4 vCPUs (AMD EPYC).", "Our DFT code, HSE06 single point with band energies, 2 runs (8 atoms, 5×5×5 k-mesh): 45 s (bands at 1 k-point) and 64 s (bands at 3 k-points) on 16 vCPUs (AMD EPYC).", "Our DFT code, HSE06 single point (8 atoms, 5×5×5 k-mesh): 38 s on 16 vCPUs (AMD EPYC).", "Our DFT code, r²SCAN single point with band energies (8 atoms, 147 k-points, bands at 4 k-points): 13 s on 4 vCPUs (Intel Xeon).", "Our DFT code, r²SCAN DFPT permittivity and Born charges with their ground state (8 atoms, 75 k-points): 9.5 min on 4 vCPUs (AMD EPYC).", "Our DFT code, r²SCAN DFPT Γ-point phonons with their ground state (8 atoms, 75 k-points): 7.8 min on 16 vCPUs (AMD EPYC).", "pydefect, finite-size charge corrections, 8 runs: 2 to 3 s each on 4 vCPUs (AMD EPYC), summing to 21 s.", "Its runs, timed or not, include those on the perfect crystal, and any on an element, but not those behind its hull of competing phases."]}}